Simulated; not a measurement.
{"material": "amorphous SiO₂/largely crystalline HfO₂ with an oxide layer of 75% Tc and 25% Be", "family": "dipole layers between amorphous silica and largely crystalline hafnia", "design": {"dopant": "Be", "codopant": "Tc", "share": 75}, "added_cations_1e14_per_cm2": {"Be": 1.81, "Tc": 5.44}, "method": "Learned potentials made this structure. NEP89 quenched the two films, and PET-MAD relaxed them, and then, with every mass set to 25 u, melted the middle of the stack at 5000 K, held it at 3200 K for 4.5 ps, cooled it to 1400 K in 9 ps and then to 100 K, and relaxed it. r²SCAN at 500 eV (PAW, Γ point, dipole correction) then relaxed it for up to 12 steps, towards 0.12 eV/Å. Atoms tagged 0 stayed where the potentials put them, and those tagged 2 moved as one body. The undoped stacks' and crystalline oxides' values were calculated beforehand in the DFT code, with the same PAW files. A threshold shift is the vacuum step of a blank, which is the same stack with a layer of HfO₂, less this stack's. In trials with Tc alone, no chain of bonds joined the silica to the hafnia in 8 of 11 cells. The shift of such a cell is that of two separate faces with the oxide between them, and not of a bonded gate stack.", "check_against_measurements": "This method missed its check: for six elements, differences between mean shifts were 0.32 V off, where 0.25 was allowed and predicting no change gives 0.44. That supports a large change's direction, and not its size. The other quantities are unchecked. No measured shift was compared for Be. No measured shift was compared for Tc.", "limits": "There is no silicon channel, gate metal or fixed charge, and the layer was put at the interface by hand. The potentials have no explicit long-range electrostatics. PET-MAD's energies favour large dipoles more than r²SCAN's do, so it probably exaggerates differences between layers. The slab's free faces can set its gap. The melt's height is fixed by an assumed volume for each oxide, which the added thickness mostly repeats.", "note": "This is one small glass. Its step scatters from glass to glass by 0.6 to 1.2 V, depending on the layer, so only the mean of many is a prediction. A state's shares are as the DFT code divides it among the atoms, and another division would give other shares.", "zero_of_the_shifts": "The blank only adds HfO₂ to HfO₂, which should shift nothing, yet its vacuum step lies 0.26 ± 0.05 V from that of the stack with no layer, for an unknown cause. So the zero of these shifts is unsure by about that much, and those from the blank were mostly more negative than the measured ones.", "r2SCAN": {"vacuum_step_hafnia_less_silica_eV": -1.619, "slab_gap_eV": 1.41, "highest_filled_state_shares": {"Si": 0.0, "O": 0.95, "Hf": 0.04, "Tc": 0.01, "Be": 0.0}, "lowest_empty_state_shares": {"Si": 0.0, "O": 0.48, "Hf": 0.0, "Tc": 0.49, "Be": 0.02}, "threshold_shift_V": -0.247, "largest_force_left_eV_per_angstrom": 0.104, "dopants": {"Be": {"effective_coordination_number": 3.22, "oxygen_bond_angstrom": 1.56, "share_of_its_oxygens_on_Si": 0.57, "share_of_its_oxygens_on_Hf": 0.14}, "Tc": {"effective_coordination_number": 3.96, "oxygen_bond_angstrom": 1.732, "share_of_its_oxygens_on_Si": 0.04, "share_of_its_oxygens_on_Hf": 0.52}}, "Si_O_Si_bridges": 47, "oxygens_on_one_Si": 3, "O_O_bonds": 0}, "structure_from_the_learned_potentials": {"cell_angstrom": [10.5, 10.5, 31.0], "elements": "Si O O O O Si O Si O O O O O O O O Si O O O O Si Si O Si Si Si Si O O O O O O O O O Si O O O Si Si O O O Si O Si Si Si Si O O Si O O O O O O O Si Si O O Si Si O Si O O O O O O O Hf O O O O O O Hf Hf Hf Hf Hf Hf Hf O O Hf Hf Hf Hf Hf Hf Hf Hf Hf Hf O O O O O Hf O O O Hf O O Hf O O O O O O O O O O O O O Hf O O Hf O O O O O Hf O O O O O O O O O Tc O O Tc O O Tc Tc O Be Tc O O O O O Be O O O O O Tc O O O O", "tags": "0000011001100101111111111000100010000001101111100111010010010100111111102211121211121211122221211111122122122111212211122212221222112222111221121111111111111111111111111111111", "positions_angstrom": [[9.438, 1.567, 7.236], [3.667, 6.087, 7.395], [10.252, 8.343, 5.615], [7.912, 2.169, 7.389], [0.241, 3.894, 8.517], [0.952, 8.064, 11.768], [8.447, 1.48, 12.73], [0.986, 3.529, 7.144], [6.335, 0.138, 7.15], [7.124, 6.006, 11.503], [4.184, 10.417, 10.446], [3.45, 8.221, 8.919], [4.907, 9.695, 5.258], [1.457, 1.923, 10.838], [9.073, 8.654, 8.115], [1.918, 3.947, 12.373], [0.824, 5.159, 12.054], [9.869, 8.527, 15.548], [0.781, 5.265, 10.453], [5.897, 0.978, 13.738], [2.444, 8.647, 11.448], [6.39, 7.156, 10.597], [7.022, 0.643, 12.617], [1.284, 6.65, 12.524], [10.02, 4.888, 9.522], [6.342, 1.71, 7.506], [2.511, 9.424, 8.328], [1.383, 8.343, 5.819], [0.063, 8.985, 12.84], [2.467, 2.821, 7.266], [5.47, 8.047, 7.199], [5.261, 2.635, 6.689], [6.332, 1.024, 11.234], [9.355, 0.16, 6.455], [1.267, 4.969, 6.47], [10.402, 2.577, 6.38], [9.43, 6.233, 8.855], [3.481, 10.419, 5.67], [10.253, 1.352, 8.63], [1.64, 10.269, 9.379], [5.511, 6.56, 9.33], [2.72, 5.62, 6.149], [4.261, 0.65, 13.839], [8.777, 4.242, 10.359], [5.667, 1.791, 8.979], [5.252, 8.097, 11.337], [2.636, 2.548, 11.801], [7.583, 8.795, 5.87], [6.082, 9.27, 6.335], [5.006, 1.346, 10.368], [4.005, 9.162, 11.516], [9.18, 7.733, 9.428], [2.229, 6.995, 5.385], [10.04, 0.26, 11.06], [9.071, 9.065, 6.526], [2.196, 9.582, 5.1], [1.547, 2.107, 15.442], [1.453, 8.596, 7.425], [3.56, 4.339, 5.482], [7.705, 7.982, 10.086], [3.37, 10.364, 7.311], [10.436, 8.002, 10.469], [4.518, 7.212, 8.208], [3.714, 2.834, 6.169], [7.945, 9.751, 12.626], [9.751, 5.068, 12.542], [9.475, 10.431, 12.559], [8.239, 4.826, 11.814], [3.197, 1.692, 13.091], [0.584, 0.857, 9.956], [3.997, 2.553, 10.859], [3.457, 1.497, 5.239], [0.316, 9.806, 23.873], [3.82, 2.032, 24.082], [0.34, 9.528, 20.722], [7.562, 2.035, 16.788], [1.58, 5.846, 21.538], [7.318, 0.56, 25.462], [6.102, 0.629, 21.481], [7.314, 9.805, 23.875], [4.149, 8.893, 20.038], [5.945, 3.388, 22.25], [2.208, 0.712, 21.743], [5.566, 6.966, 25.893], [7.158, 5.352, 21.988], [3.818, 0.558, 25.461], [8.871, 5.811, 19.459], [7.359, 2.322, 21.25], [5.286, 7.288, 20.292], [2.067, 8.397, 24.358], [9.067, 3.15, 24.378], [9.065, 4.524, 25.847], [2.068, 1.71, 25.897], [0.289, 7.605, 21.421], [5.567, 8.396, 24.358], [0.162, 0.474, 21.894], [2.192, 1.833, 19.771], [2.786, 10.017, 16.653], [7.396, 9.485, 21.695], [3.36, 4.897, 21.718], [3.59, 9.778, 21.768], [7.316, 5.816, 25.472], [3.816, 5.817, 25.472], [5.549, 8.614, 22.187], [9.066, 6.965, 25.893], [5.565, 9.771, 25.825], [9.074, 8.473, 22.307], [2.065, 4.524, 25.846], [5.568, 3.148, 24.378], [3.342, 3.571, 20.174], [2.176, 0.624, 18.217], [1.167, 8.486, 17.552], [0.316, 5.816, 25.471], [2.18, 3.291, 18.143], [3.815, 4.556, 23.893], [0.318, 0.56, 25.461], [10.239, 0.41, 14.002], [7.918, 4.5, 17.904], [0.418, 2.123, 20.683], [0.316, 4.558, 23.891], [5.566, 4.524, 25.846], [7.317, 4.558, 23.892], [8.989, 9.191, 18.086], [0.317, 2.035, 24.082], [9.07, 9.769, 25.826], [2.066, 6.966, 25.891], [1.641, 9.622, 15.195], [3.817, 7.28, 24.076], [0.316, 7.279, 24.074], [9.067, 8.395, 24.358], [5.202, 5.968, 21.885], [8.609, 0.651, 21.709], [2.069, 3.148, 24.378], [9.068, 1.708, 25.9], [7.316, 7.279, 24.075], [7.319, 2.034, 24.083], [7.457, 4.332, 20.38], [3.827, 5.892, 19.81], [0.182, 4.176, 21.571], [5.57, 1.709, 25.9], [2.068, 9.771, 25.826], [2.029, 3.456, 22.335], [2.178, 8.433, 22.242], [3.812, 9.805, 23.873], [10.242, 4.461, 19.647], [10.153, 3.006, 17.083], [9.352, 2.852, 14.678], [6.207, 1.907, 19.245], [8.57, 2.907, 17.8], [6.696, 8.704, 16.155], [3.933, 0.55, 15.395], [10.442, 1.66, 15.42], [8.605, 2.124, 19.344], [8.954, 3.231, 22.293], [5.508, 0.35, 19.408], [5.557, 7.569, 16.625], [4.675, 4.323, 17.575], [0.358, 9.33, 14.47], [10.001, 8.147, 17.258], [7.283, 7.047, 20.645], [10.006, 0.572, 16.631], [3.949, 8.268, 16.593], [3.996, 0.866, 20.218], [5.903, 7.031, 18.276], [8.407, 2.843, 13.453], [7.519, 3.842, 12.82], [9.359, 6.513, 17.411], [6.741, 9.56, 19.646], [2.454, 5.869, 17.575], [5.644, 6.281, 15.564], [3.263, 4.658, 18.408], [9.33, 5.847, 21.685], [4.885, 10.488, 17.868], [10.218, 7.281, 19.608], [4.164, 9.741, 13.023]]}, "structure_after_r2SCAN": {"cell_angstrom": [10.5, 10.5, 31.0], "elements": "Si O O O O Si O Si O O O O O O O O Si O O O O Si Si O Si Si Si Si O O O O O O O O O Si O O O Si Si O O O Si O Si Si Si Si O O Si O O O O O O O Si Si O O Si Si O Si O O O O O O O Hf O O O O O O Hf Hf Hf Hf Hf Hf Hf O O Hf Hf Hf Hf Hf Hf Hf Hf Hf Hf O O O O O Hf O O O Hf O O Hf O O O O O O O O O O O O O Hf O O Hf O O O O O Hf O O O O O O O O O Tc O O Tc O O Tc Tc O Be Tc O O O O O Be O O O O O Tc O O O O", "tags": "0000011001100101111111111000100010000001101111100111010010010100111111102211121211121211122221211111122122122111212211122212221222112222111221121111111111111111111111111111111", "positions_angstrom": [[9.438, 1.567, 7.236], [3.667, 6.087, 7.395], [10.252, 8.343, 5.615], [7.912, 2.169, 7.389], [0.241, 3.894, 8.517], [0.961, 8.067, 11.753], [8.45, 1.461, 12.72], [0.986, 3.529, 7.144], [6.335, 0.138, 7.15], [7.115, 6.012, 11.494], [4.181, 10.423, 10.426], [3.45, 8.221, 8.919], [4.907, 9.695, 5.258], [1.464, 1.923, 10.829], [9.073, 8.654, 8.115], [1.918, 3.947, 12.357], [0.833, 5.173, 12.041], [9.932, 8.677, 15.559], [0.793, 5.264, 10.44], [5.918, 0.974, 13.716], [2.448, 8.655, 11.432], [6.39, 7.162, 10.587], [7.032, 0.617, 12.601], [1.305, 6.658, 12.507], [10.025, 4.891, 9.518], [6.342, 1.71, 7.506], [2.511, 9.424, 8.328], [1.383, 8.343, 5.819], [0.068, 8.984, 12.827], [2.467, 2.821, 7.266], [5.47, 8.047, 7.199], [5.261, 2.635, 6.689], [6.339, 0.992, 11.219], [9.355, 0.16, 6.455], [1.267, 4.969, 6.47], [10.402, 2.577, 6.38], [9.43, 6.233, 8.855], [3.481, 10.419, 5.67], [10.253, 1.352, 8.63], [1.642, 10.267, 9.379], [5.512, 6.562, 9.327], [2.72, 5.62, 6.149], [4.283, 0.658, 13.806], [8.786, 4.243, 10.357], [5.68, 1.796, 8.979], [5.258, 8.108, 11.324], [2.647, 2.554, 11.778], [7.583, 8.795, 5.87], [6.082, 9.27, 6.335], [5.014, 1.343, 10.358], [4.009, 9.169, 11.495], [9.182, 7.734, 9.423], [2.229, 6.995, 5.385], [10.045, 0.261, 11.039], [9.071, 9.065, 6.526], [2.196, 9.582, 5.1], [1.725, 2.177, 15.276], [1.453, 8.596, 7.425], [3.56, 4.339, 5.482], [7.71, 7.98, 10.083], [3.37, 10.364, 7.311], [10.435, 8.002, 10.466], [4.518, 7.212, 8.208], [3.714, 2.834, 6.169], [7.966, 9.734, 12.616], [9.751, 5.136, 12.508], [9.49, 10.424, 12.532], [8.245, 4.853, 11.8], [3.212, 1.688, 13.057], [0.591, 0.86, 9.945], [4.009, 2.556, 10.841], [3.457, 1.497, 5.239], [0.43, 9.772, 23.676], [3.934, 1.998, 23.885], [0.481, 9.52, 20.555], [7.696, 2.13, 16.456], [1.656, 5.834, 21.334], [7.433, 0.526, 25.265], [6.147, 0.542, 21.306], [7.429, 9.771, 23.678], [4.327, 8.942, 19.863], [6.089, 3.317, 22.05], [2.307, 0.71, 21.602], [5.681, 6.932, 25.696], [7.277, 5.261, 21.778], [3.932, 0.524, 25.264], [8.959, 5.816, 19.261], [7.446, 2.269, 21.003], [5.406, 7.265, 20.123], [2.181, 8.363, 24.161], [9.182, 3.116, 24.181], [9.18, 4.49, 25.65], [2.182, 1.676, 25.7], [0.412, 7.598, 21.227], [5.682, 8.362, 24.161], [0.266, 0.471, 21.702], [2.306, 1.856, 19.591], [2.858, 9.942, 16.574], [7.506, 9.448, 21.518], [3.444, 4.905, 21.53], [3.716, 9.82, 21.59], [7.43, 5.782, 25.275], [3.931, 5.783, 25.275], [5.677, 8.532, 22.001], [9.18, 6.931, 25.696], [5.68, 9.737, 25.628], [9.184, 8.445, 22.107], [2.179, 4.49, 25.65], [5.682, 3.114, 24.182], [3.468, 3.599, 19.982], [2.257, 0.605, 18.086], [1.284, 8.488, 17.448], [0.431, 5.782, 25.274], [2.287, 3.274, 17.968], [3.929, 4.522, 23.696], [0.432, 0.526, 25.264], [10.316, 0.441, 13.939], [7.97, 4.549, 17.713], [0.523, 2.118, 20.496], [0.43, 4.524, 23.694], [5.681, 4.49, 25.649], [7.432, 4.524, 23.695], [9.188, 9.392, 18.095], [0.432, 2.001, 23.885], [9.184, 9.735, 25.629], [2.18, 6.932, 25.694], [1.736, 9.618, 15.077], [3.931, 7.246, 23.879], [0.43, 7.245, 23.877], [9.182, 8.361, 24.161], [5.321, 5.894, 21.674], [8.692, 0.62, 21.452], [2.183, 3.114, 24.181], [9.182, 1.674, 25.703], [7.431, 7.245, 23.878], [7.433, 2.0, 23.886], [7.558, 4.251, 20.163], [3.874, 5.952, 19.619], [0.271, 4.151, 21.361], [5.684, 1.675, 25.703], [2.182, 9.737, 25.629], [2.138, 3.446, 22.133], [2.331, 8.416, 22.039], [3.926, 9.771, 23.676], [10.344, 4.475, 19.436], [10.238, 3.186, 16.789], [9.646, 2.948, 14.367], [6.383, 1.758, 19.053], [8.659, 2.983, 17.53], [6.779, 8.684, 15.956], [3.972, 0.56, 15.362], [10.615, 1.771, 15.267], [8.759, 2.136, 19.024], [9.044, 3.2, 22.083], [5.594, 0.233, 19.231], [5.656, 7.527, 16.413], [4.753, 4.38, 17.402], [0.419, 9.369, 14.425], [10.076, 8.25, 17.257], [7.388, 6.946, 20.411], [10.211, 0.736, 16.532], [4.034, 8.185, 16.355], [4.098, 0.878, 20.012], [5.967, 7.024, 18.08], [8.466, 2.849, 13.365], [7.546, 3.846, 12.797], [9.271, 6.666, 17.287], [6.849, 9.454, 19.487], [2.479, 5.854, 17.396], [5.777, 6.231, 15.369], [3.335, 4.681, 18.234], [9.424, 5.818, 21.483], [4.957, 10.362, 17.703], [10.314, 7.301, 19.408], [4.178, 9.748, 12.997]]}, "run_times": ["melt and quench of 2 cells with the learned potential PET-MAD, 64 runs (175 atoms): 2,237 to 7,540 s each on 4 vCPUs (AMD EPYC, Intel Xeon).", "r²SCAN relaxation, 126 runs (175 atoms): 213 to 1,659 s each on 16 vCPUs (AMD EPYC, Intel Xeon).", "HSE06 single point, 3 runs (175 atoms): 982 to 1,616 s each on 16 vCPUs (AMD EPYC, Intel Xeon)."]}